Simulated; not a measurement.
{"formula": "SrLa2Ag3", "space_group": "P4/mmm", "property": "orbital make-up of the electronic states", "method": {"name": "r²SCAN, with Löwdin's projections of the states", "program": "our DFT code", "known_error": "In our tests on 61 crystals, our DFT code and VASP agreed within 0.05 eV on a centre and 1 point on a share nine times in ten, but another choice of orbitals often changes a share by 10 to 60% of itself, and typically moves a centre by 0.1 eV, or by 0.3 for an early metal's d and 0.7 for a metal's p."}, "notes": ["Our DFT code projects the states on free atoms' orbitals, made orthogonal by Löwdin's method, and our own script averages over energy, so counts and shares are approximate.", "A shell's centre is the mean energy of the middle 80% of its filled states, over all its element's atoms, and its marks are the means around their 10% and 90% points. Its count includes its share of the bonds, so a formally empty shell has one too.", "Energies are from the Fermi level, and states are counted down to −12 eV, or −17 for La 5d. A shell may have gaps between its marks, so its centre is a mean and needn't be a level. Weight in a distant band can pull a mark far out, and the centre too.", "Densities of states are of both spins, and are converged to about 5%, except beside narrow peaks and in dips. Those at the Fermi level are averaged over about 0.1 eV, so beside a steep edge they take in its tail.", "The rest of the states lies in shells that aren't named, such as most elements' outer s, or in no orbital, as between the atoms. Most metals' empty p shells aren't projected on, so their neighbours' counts and shares take in part of that weight.", "The empty d shell of Sr is projected on for the shares, and not for the counts.", "The d shells of Sr and La are wide enough to take in part of the neighbours' states, so their weight in the filled states and at the Fermi level can be too high.", "The f shell of La is empty in the free atom, so its count is mixed in from other states, and its weight in the filled states and at the Fermi level depends much on the projection."], "values": {"filled_shells": {"La 5d": {"electrons_per_atom": 2.4, "centre_eV": -1.69, "lower_mark_eV": -4.9, "upper_mark_eV": -0.2}, "La 4f": {"electrons_per_atom": 0.1, "centre_eV": -1.58, "lower_mark_eV": -5.1, "upper_mark_eV": -0.1}, "Ag 4d": {"electrons_per_atom": 9.8, "centre_eV": -4.99, "lower_mark_eV": -5.2, "upper_mark_eV": -4.7}}, "states_at_the_fermi_level_per_eV_per_atom": 0.79, "mean_states_per_eV_per_atom_in_ranges_from_the_fermi_level": {"−1.5 to 0 eV": 0.54, "−0.3 to 0 eV": 0.83, "0 to 0.3 eV": 0.79, "0 to 1.5 eV": 1.06}, "shares_at_the_fermi_level_percent": {"La 5d": 51, "Sr 4d": 13, "La 4f": 6, "Ag 4d": 4, "the rest": 26}, "states_at_the_fermi_level_per_eV_per_atom_of_its_element": {"Sr 4d": 0.62, "La 5d": 1.21, "La 4f": 0.13, "Ag 4d": 0.066}}, "structure": {"cell": {"a": 3.838, "c": 11.587}, "sites": [["Sr", "1a", 0, 0, 0], ["La", "2g", 0, 0, 0.3348], ["Ag", "1d", 0.5, 0.5, 0.5], ["Ag", "2h", 0.5, 0.5, 0.1823]], "relaxed_in": "r²SCAN", "starting_structure": "a calculated one from the Alexandria database"}, "ground_state": {"method": "r²SCAN", "program": "our DFT code", "energy_above_hull_meV_per_atom": 19, "magnetic_order": "none"}, "notes_on_the_results": {"notes": ["Within 1.5 eV of the Fermi level the density of states, per eV and atom and averaged over about 0.1 eV, is highest (2.36) at the upper end of that range. Within 1.5 eV of the Fermi level it is lowest (0.11) at the lower end of that range."]}, "run_times": {"this_property": ["Our DFT code, r²SCAN single point with density of states, 2 runs (6 atoms, 243 k-points, 1,734-point k-mesh for the density of states): 38 to 48 s each on 4 vCPUs (AMD EPYC).", "Of these, the runs added for the analysis of the shells (methods run: r²SCAN) used 2.5 vCPU-minutes.", "Of these, the runs added for the analysis of the Fermi level (methods run: r²SCAN) used 3.2 vCPU-minutes.", "A calculation may also rest on runs that weren't added for it."]}}